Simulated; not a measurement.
{"formula": "CsPdCl3", "space_group": "Ibam", "property": "dielectric response", "method": {"name": "r²SCAN perturbation theory for the field, and r²SCAN+rVV10 finite displacements for the vibrations, at 0 K", "program": "dft", "known_error": "In our tests against measurements, in r²SCAN, electronic permittivities under 5, in transition metals' compounds, were typically 10% off (4 crystals), and static ones under 20 were 4% off (85, mostly measured at room temperature)."}, "notes": ["The indices and the reflectance, at normal incidence, hold well below the gap and above the vibrations, and the polarisability is by Clausius and Mossotti's relation. A single permittivity is a mean over directions, and the single index and the reflectance follow from the mean electronic permittivity. The principal indices are listed lowest first, and the birefringence is their spread.", "Tensors have x along a and y in the plane of a and b, and a Born tensor is that of the atom at its site's listed position, with a row for each direction of the field. An element's sites are numbered in the structure's order.", "The listed frequencies are harmonic, at Γ and transverse, with each degenerate set given once. Stability away from Γ wasn't calculated.", "The remaining notes are on the crystal's structure and ground state.", "In our tests on compounds of Rh, Ir, Pd, Pt or Au with oxygen or a halogen, the gap in r²SCAN+rVV10 was typically 30 to 50% narrower than HSE06's, which may itself be too wide."], "caution": "Some of these results are doubtful; see the notes after them.", "values": {"static_permittivity": 5.46, "electronic_permittivity": 3.39, "ionic_permittivity": 2.07, "refractive_index": 1.84, "principal_refractive_indices": [1.581, 1.892, 2.025], "birefringence": 0.444, "reflectance_below_the_gap": 0.088, "electronic_polarisability_Å3_per_formula_unit": 15.8, "static_permittivity_tensor": [[6.61, 0, 0], [0, 5.84, 0], [0, 0, 3.92]], "electronic_permittivity_tensor": [[4.1, 0, 0], [0, 3.58, 0], [0, 0, 2.5]], "born_charges_e": [{"site": "Cs", "mean": 1.41, "tensor": [[1.47, 0, 0.02], [0, 1.5, 0], [0, 0, 1.27]]}, {"site": "Pd", "mean": 1.07, "tensor": [[1.79, -0.21, 0], [-0.2, 1.27, 0], [0, 0, 0.14]]}, {"site": "Cl1", "mean": -0.75, "tensor": [[-1.07, 0.21, 0], [0.12, -0.92, 0], [0, 0, -0.25]]}, {"site": "Cl2", "mean": -0.9, "tensor": [[-1.48, 0.51, 0], [0.28, -0.65, 0], [0, 0, -0.58]]}, {"site": "Cl3", "mean": -0.83, "tensor": [[-0.71, 0.38, 0], [0.22, -1.19, 0], [0, 0, -0.58]]}], "infrared_active_frequencies_cm-1": [29, 46, 47, 48, 61, 62, 78, 79, 90, 119, 123, 146, 178, 184, 266, 274, 304, 307, 329, 330, 335, 338], "permittivity_that_each_adds": [0.01, 0.09, 0.11, 0.03, 0.55, 0.58, 0.28, 0.0, 0.01, 0.05, 0.04, 0.08, 0.01, 0.0, 0.0, 0.0, 0.0, 0.01, 0.11, 0.08, 0.01, 0.03], "other_optical_frequencies_cm-1": [15, 21, 41, 48, 48, 51, 54, 58, 62, 66, 71, 72, 73, 74, 86, 102, 114, 118, 122, 127, 127, 131, 149, 150, 153, 187, 187, 271, 271, 297, 300, 329, 332, 350, 353], "highest_polar_longitudinal_frequency_cm-1": 349}, "structure": {"cell": {"a": 10.597, "b": 13.689, "c": 8.204}, "sites": [["Cs", "8g", 0, 0.1767, 0.25], ["Pd", "8j", 0.1462, 0.4487, 0], ["Cl", "8j", 0.062, 0.6064, 0], ["Cl", "8j", 0.1522, 0.0065, 0], ["Cl", "8j", 0.2215, 0.292, 0]], "relaxed_in": "r²SCAN+rVV10", "starting_structure": "a calculated one from the Materials Project"}, "ground_state": {"method": "r²SCAN+rVV10", "program": "dft", "energy_above_hull_meV_per_atom": 48, "magnetic_order": "none"}, "notes_on_the_results": {"notes": ["Of the 2.07 that the ions add to the mean permittivity, 0.58 comes from the vibration at 62 cm⁻¹ (kinetic energy 51% Cs, 26% Pd and 23% Cl), 0.55 from that at 61 cm⁻¹ (58% Cs, 23% Pd and 18% Cl) and 0.28 from that at 78 cm⁻¹ (43% Cs, 41% Cl and 16% Pd). The lowest vibration that adds 0.1 or more is at 47 cm⁻¹ (38% Cl, 38% Pd and 24% Cs), and adds 0.11. The polar vibrations' mean frequency, weighted by what each adds and taken over inverse squares, is 66 cm⁻¹.", "The lowest optical vibration's kinetic energy is 45% Pd, 36% Cl and 19% Cs, and the highest one's 71% Cl and 29% Pd.", "The lowest frequency is too near zero to tell whether the crystal would distort, since for such a vibration a real one under 20 cm⁻¹ can't be told from an imaginary one.", "The structure's symmetry forbids piezoelectricity.", "The remaining notes are on the crystal's structure and ground state.", "The crystal lies 48 meV per atom above another structure of this formula, one from the Materials Project in space group Pm-3m."]}, "run_times": {"this_property": ["r²SCAN+rVV10 finite-difference Γ-point phonons with their ground state (20 atoms, 32 k-points): 2.4 min on 16 vCPUs (Intel Xeon).", "r²SCAN DFPT permittivity and Born charges with their ground state (20 atoms, 32 k-points, further k-points of its own for the field's response): 30 s on 16 vCPUs (AMD EPYC).", "Together these used 46 vCPU-minutes."]}}